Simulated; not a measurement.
{"formula": "Ba6Mg7H26", "space_group": "Immm", "property": "Bader charges", "method": {"name": "r²SCAN, with Bader's analysis of the density", "program": "our DFT code", "known_error": "In our tests on over 100 crystals, our DFT code's and VASP's mean charges of an element differed by 0.01 e in the median, and by about 0.3 e at most, in perchlorates, where our DFT code's match a calculation with all the electrons."}, "notes": ["Sites are numbered by element in the order of the structure's list, and are given only where an element's atoms differ by 0.05 e or more.", "A Bader charge is not an oxidation state: in a salt it's usually smaller, and in an alloy it also counts how the atoms share the space.", "Our own script averages the atoms' charges, and gives any maximum of the density on a bond between two like atoms of a non-metal or metalloid to those atoms.", "The remaining notes are on the crystal's structure and ground state.", "The gap in r²SCAN is typically 20 to 30% too narrow, by our tests."], "structure": {"cell": {"a": 5.779, "b": 11.901, "c": 14.907}, "sites": [["Ba", "4i", 0, 0, 0.144], ["Ba", "8l", 0, 0.2407, 0.3525], ["Mg", "2b", 0, 0.5, 0.5], ["Mg", "4f", 0.2546, 0.5, 0], ["Mg", "4g", 0, 0.2415, 0], ["Mg", "4j", 0.5, 0, 0.2813], ["H", "4i", 0, 0, 0.4108], ["H", "4j", 0.5, 0, 0.129], ["H", "4j", 0.5, 0, 0.4132], ["H", "8l", 0, 0.2244, 0.127], ["H", "8n", 0.2497, 0.1147, 0], ["H", "8n", 0.2645, 0.3378, 0], ["H", "16o", 0.2311, 0.3878, 0.2455]], "relaxed_in": "r²SCAN", "starting_structure": "a calculated one from the Materials Project"}, "values": {"mean_charges_e": {"Ba": 1.45, "Mg": 1.66, "H": -0.78}, "charges_of_unlike_sites_e": {"Ba1": 1.41, "Ba2": 1.48, "H1": -0.81, "H2": -0.78, "H3": -0.85, "H4": -0.75, "H5": -0.8, "H6": -0.81, "H7": -0.75}, "mean_basin_volumes_Å3": {"Ba": 25.9, "Mg": 5.9, "H": 12.2}}, "ground_state": {"method": "r²SCAN", "program": "our DFT code", "energy_above_hull_meV_per_atom": 0, "magnetic_order": "none"}, "run_times": {"this_property": ["Our DFT code, r²SCAN single point with Bader charges (39 atoms, 80 k-points): 20 s on 16 vCPUs (AMD EPYC)."]}}